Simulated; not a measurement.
{"formula": "MnGa2S4", "space_group": "P-42m", "property": "Bader charges", "method": {"name": "r²SCAN, with Bader's analysis of the density", "program": "our DFT code", "known_error": "In our tests on over 100 crystals, our DFT code's and VASP's mean charges of an element differed by 0.01 e in the median, and by about 0.3 e at most, in perchlorates, where our DFT code's match a calculation with all the electrons."}, "notes": ["A Bader charge is not an oxidation state: in a salt it's usually smaller, and in an alloy it also counts how the atoms share the space.", "Our own script averages the atoms' charges, and gives any maximum of the density on a bond between two like atoms of a non-metal or metalloid to those atoms.", "The remaining notes are on the crystal's structure and ground state.", "r²SCAN can choose the wrong magnetic order, or give one to a crystal that really has none."], "caution": "The crystal's structure or ground state is in some doubt; see the notes after the results.", "structure": {"cell": {"a": 5.189, "c": 5.627}, "sites": [["Mn", "1a", 0, 0, 0], ["Ga", "2f", 0.5, 0, 0.5], ["S", "4n", 0.2627, 0.2627, 0.2559]], "relaxed_in": "r²SCAN", "starting_structure": "a calculated one from the Alexandria database"}, "values": {"mean_charges_e": {"Mn": 1.23, "Ga": 1.32, "S": -0.97}, "mean_basin_volumes_Å3": {"Mn": 14.1, "Ga": 12.5, "S": 28.1}}, "ground_state": {"method": "r²SCAN", "program": "our DFT code", "energy_above_hull_meV_per_atom": 10, "magnetic_order": "antiferromagnetic"}, "notes_on_the_results": {"notes": ["The remaining notes are on the crystal's structure and ground state.", "The crystal lies 10 meV per atom above another structure of this formula, one from the Materials Project in space group I-4.", "Without a U, the gap in r²SCAN of a compound with moments on an open d shell can be several times too narrow."]}, "run_times": {"this_property": ["Our DFT code, r²SCAN single point with Bader charges (14 atoms, 128 k-points, spin-polarised): 35 s on 4 vCPUs (AMD EPYC)."]}}